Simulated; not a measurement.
{"formula": "Sr3Zn2Ga9", "space_group": "Immm", "property": "orbital make-up of the electronic states", "method": {"name": "r²SCAN, with Löwdin's projections of the states", "program": "our DFT code", "known_error": "In our tests on 61 crystals, our DFT code and VASP agreed within 0.05 eV on a centre and 1 point on a share nine times in ten, but another choice of orbitals often changes a share by 10 to 60% of itself, and typically moves a centre by 0.1 eV, or by 0.3 for an early metal's d and 0.7 for a metal's p."}, "notes": ["Our DFT code projects the states on free atoms' orbitals, made orthogonal by Löwdin's method, and our own script averages over energy, so counts and shares are approximate.", "A shell's centre is the mean energy of the middle 80% of its filled states, over all its element's atoms, and its marks are the means around their 10% and 90% points. Its count includes its share of the bonds, so a formally empty shell has one too.", "In our tests against measurement (in arXiv:1505.05245 and arXiv:2007.11150), r²SCAN put the d states of Zn and Cd 1.6 to 3.2 eV too high.", "Energies are from the Fermi level, and states are counted down to −17 eV. A shell may have gaps between its marks, so its centre is a mean and needn't be a level. Weight in a distant band can pull a mark far out, and the centre too.", "Densities of states are of both spins, and are converged to about 5%, except beside narrow peaks and in dips. Those at the Fermi level are averaged over about 0.1 eV, so beside a steep edge they take in its tail.", "The rest of the states lies in shells that aren't named, such as most elements' outer s, or in no orbital, as between the atoms. Most metals' empty p shells aren't projected on, so their neighbours' counts and shares take in part of that weight.", "The empty d shell of Sr is projected on for the shares, and not for the counts.", "The d shell of Sr is wide enough to take in part of the neighbours' states, so its weight at the Fermi level can be too high."], "structure": {"cell": {"a": 4.435, "b": 9.931, "c": 13.15}, "sites": [["Sr", "2a", 0, 0, 0], ["Sr", "4i", 0, 0, 0.3112], ["Zn", "4h", 0, 0.2107, 0.5], ["Ga", "2d", 0.5, 0, 0.5], ["Ga", "8l", 0, 0.2751, 0.1462], ["Ga", "8l", 0, 0.367, 0.3403]], "relaxed_in": "r²SCAN", "starting_structure": "a calculated one from the Alexandria database"}, "values": {"filled_shells": {"Zn 3d": {"electrons_per_atom": 10.0, "centre_eV": -7.7, "lower_mark_eV": -7.9, "upper_mark_eV": -7.4}, "Ga 4s": {"electrons_per_atom": 1.2, "centre_eV": -6.39, "lower_mark_eV": -9.4, "upper_mark_eV": -2.1}, "Ga 4p": {"electrons_per_atom": 2.4, "centre_eV": -3.1, "lower_mark_eV": -7.6, "upper_mark_eV": -0.8}}, "states_at_the_fermi_level_per_eV_per_atom": 0.31, "mean_states_per_eV_per_atom_in_ranges_from_the_fermi_level": {"−1.5 to 0 eV": 0.35, "−0.3 to 0 eV": 0.3, "0 to 0.3 eV": 0.36, "0 to 1.5 eV": 0.32}, "shares_at_the_fermi_level_percent": {"Ga 4p": 51, "Sr 4d": 25, "Ga 4s": 14, "the rest": 11}, "states_at_the_fermi_level_per_eV_per_atom_of_its_element": {"Sr 4d": 0.36, "Zn 3d": 0.01, "Ga 4s": 0.066, "Ga 4p": 0.25}}, "ground_state": {"method": "r²SCAN", "program": "our DFT code", "energy_above_hull_meV_per_atom": 85, "magnetic_order": "none"}, "notes_on_the_results": {"notes": ["Within 1.5 eV of the Fermi level the density of states, per eV and atom and averaged over about 0.1 eV, is highest (0.52) at the lower end of that range. Within 1.5 eV of the Fermi level it is lowest (0.27) at +0.95 eV."]}, "run_times": {"this_property": ["Our DFT code, r²SCAN single point with density of states, 2 runs (14 atoms, 9×9×9 k-mesh, 16×16×16 k-mesh for the density of states): 78 s to 3.2 min each on 16 vCPUs.", "Of these, the runs added for the analysis of the shells (methods run: r²SCAN) used 21 vCPU-minutes.", "Of these, the runs added for the analysis of the Fermi level (methods run: r²SCAN) used 51 vCPU-minutes.", "A calculation may also rest on runs that weren't added for it."]}}